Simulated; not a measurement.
{"formula": "CaCrP2O7", "space_group": "P-1", "property": "electronic permittivity and Born charges", "method": {"name": "HSE06 perturbation theory, with the ions held, on the structure from r²SCAN+U (U = 1 eV on Cr), in its magnetic order", "program": "dft", "known_error": "In our tests of HSE06 on 15 magnetic insulators, beside four in which it gave no value or didn't finish, the electronic permittivity was typically 6% from the measured one, and no crystal's mean error was much over 10%, except in two compounds of Eu, whose values were 20 and 51% too high."}, "notes": ["The indices and the reflectance, at normal incidence, hold well below the gap and above the vibrations, and the polarisability is by Clausius and Mossotti's relation. A single permittivity is a mean over directions, and the single index and the reflectance follow from the mean electronic permittivity. The principal indices are listed lowest first, and the birefringence is their spread.", "Tensors have x along a and y in the plane of a and b, and a Born tensor is that of the atom at its site's listed position, with a row for each direction of the field. An element's sites are numbered in the structure's order.", "The structure's stability wasn't tested in HSE06.", "The remaining notes are on the crystal's structure and ground state.", "In our tests on oxides, the gap in r²SCAN with a U missed measured ones by 0.5 eV on average, and was about as often too wide as too narrow.", "r²SCAN+U can choose the wrong magnetic order, or give one to a crystal that really has none."], "values": {"electronic_permittivity": 2.83, "refractive_index": 1.68, "principal_refractive_indices": [1.668, 1.681, 1.698], "birefringence": 0.03, "reflectance_below_the_gap": 0.065, "electronic_polarisability_Å3_per_formula_unit": 11.9, "electronic_permittivity_tensor": [[2.81, 0.01, 0.02], [0.01, 2.88, 0.01], [0.02, 0.01, 2.8]], "born_charges_e": [{"site": "Ca", "mean": 2.53, "tensor": [[2.64, 0.08, 0.03], [0.08, 2.56, 0.08], [-0.07, 0.08, 2.4]]}, {"site": "Cr", "mean": 2.26, "tensor": [[2.38, 0.11, 0.21], [0.1, 2.51, -0.21], [0.36, -0.17, 1.88]]}, {"site": "P1", "mean": 3.59, "tensor": [[3.56, -0.41, -0.14], [0.15, 3.57, -0.09], [0.03, 0.15, 3.65]]}, {"site": "P2", "mean": 3.69, "tensor": [[3.5, 0.19, 0.22], [-0.24, 3.9, 0.24], [-0.11, -0.18, 3.66]]}, {"site": "O1", "mean": -1.75, "tensor": [[-1.76, 0.53, -0.47], [0.37, -1.9, 0.42], [-0.46, 0.41, -1.6]]}, {"site": "O2", "mean": -1.69, "tensor": [[-1.89, -0.38, 0.33], [-0.46, -1.83, 0.16], [0.38, 0.18, -1.36]]}, {"site": "O3", "mean": -1.68, "tensor": [[-1.31, 0.1, -0.08], [0.07, -2.62, 0.16], [-0.06, 0.13, -1.1]]}, {"site": "O4", "mean": -1.67, "tensor": [[-1.62, -0.8, -0.35], [-0.67, -2.05, -0.29], [-0.17, -0.14, -1.34]]}, {"site": "O5", "mean": -1.74, "tensor": [[-1.74, -0.13, -0.38], [-0.16, -1.46, -0.21], [-0.48, -0.3, -2.01]]}, {"site": "O6", "mean": -1.7, "tensor": [[-1.58, 0.22, -0.32], [0.29, -1.26, 0.26], [-0.38, 0.36, -2.25]]}, {"site": "O7", "mean": -1.84, "tensor": [[-2.18, 0.49, 0.96], [0.48, -1.43, -0.51], [0.96, -0.51, -1.93]]}]}, "structure": {"cell": {"a": 6.239, "b": 6.467, "c": 7.058, "alpha": 82.7, "beta": 88.43, "gamma": 68.1}, "sites": [["Ca", "2i", 0.2152, 0.2637, 0.3829], ["Cr", "2i", 0.2309, 0.8855, 0.836], ["P", "2i", 0.2638, 0.7747, 0.3739], ["P", "2i", 0.3319, 0.3493, 0.8822], ["O", "2i", 0.103, 0.988, 0.2534], ["O", "2i", 0.1458, 0.6207, 0.4585], ["O", "2i", 0.1639, 0.5911, 0.8713], ["O", "2i", 0.2477, 0.1986, 0.7831], ["O", "2i", 0.3865, 0.8498, 0.5186], ["O", "2i", 0.4257, 0.2486, 0.0852], ["O", "2i", 0.4479, 0.6307, 0.2345]], "relaxed_in": "r²SCAN+U (U = 1 eV on Cr)", "starting_structure": "a measured one from the Crystallography Open Database"}, "ground_state": {"method": "r²SCAN+U", "program": "dft", "energy_above_hull_meV_per_atom": 15, "magnetic_order": "antiferromagnetic"}, "run_times": {"this_property": ["HSE06 single point (44 atoms, 12 k-points, spin-polarised): 10 min on 16 vCPUs (AMD EPYC).", "HSE06 DFPT permittivity and Born charges with their ground state (44 atoms, 12 k-points, spin-polarised): 30 min on 32 vCPUs (AMD EPYC).", "Together these used 19 vCPU-hours."]}}